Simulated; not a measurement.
{"formula": "BaZrO3", "space_group": "Pm-3m", "property": "point defect", "of": {"defect": "Ba on Zr's site"}, "method": {"name": "r²SCAN supercell at one k-point, searched from several starting structures in PBEsol, relaxed in VASP, given its energies by single points in our DFT code, corrected for its size, and set against HSE06's band edges", "program": "VASP 6.6.1 for the supercells' structures, with our DFT code for their energies, our DFT code for the band edges and the permittivity, and pydefect 0.10.1 for the correction", "known_error": "This sort of defect wasn't checked systematically, but donors' levels deeper than 0.1 eV were 0.4 eV from measured ones on average, and anion vacancies' 0.6 eV; formation energies were 0.5 eV off for Schottky and Frenkel pairs, nearly all in halides, and a like calculation of neutral oxygen vacancies was 0.8 eV off. All those tests but the oxygen vacancies' had VASP's energies for the supercells, and not our DFT code's. The cells weren't relaxed again in our DFT code, which would usually change the energies only slightly."}, "notes": ["The remaining notes are on the crystal's structure and ground state.", "The gap in r²SCAN is typically 20 to 30% too narrow, by our tests."], "caution": "Some of these results are doubtful; see the notes after them.", "values": {"host_band_gap_eV": 4.69, "stable_charges": [3, 0, -2], "further_charges_may_be_stable": true, "transition_levels": [{"charges": "+3/0", "above_valence_band_eV": null, "below_conduction_band_eV": null}, {"charges": "0/-2", "above_valence_band_eV": 1.41, "below_conduction_band_eV": 3.28}], "formation_energy_with_fermi_level_at_valence_band_top_eV": {"+3": null, "+2": 3.15, "+1": 4.49, "0": 4.4, "-2": 7.22}, "formation_energy_with_fermi_level_in_mid_gap_eV": 2.53, "growth_for_these_energies": {"favours_the_defect": "most", "chemical_potentials_from_elements_at_0_K_eV": {"Ba": -4.62, "Zr": -10.06}, "in_equilibrium_with": ["O₂ gas at 1000 K and 1 bar", "solid Ba₄Zr₃O₁₀ from Alexandria"]}, "opposite_growth": {"chemical_potentials_from_elements_at_0_K_eV": {"Ba": -1.34, "Zr": -0.4}, "in_equilibrium_with": ["solid ZrO₂ from the Materials Project", "solid ZrO (structure by analogy)"], "adds_to_formation_energy_eV": 6.38}, "unpaired_electrons": {"+3": 1, "0": 0, "-2": 0}}, "structure": {"cell": {"a": 4.205}, "sites": [["Ba", "1a", 0, 0, 0], ["Zr", "1b", 0.5, 0.5, 0.5], ["O", "3c", 0, 0.5, 0.5]], "relaxed_in": "r²SCAN", "starting_structure": "a measured one from the Crystallography Open Database"}, "ground_state": {"method": "r²SCAN", "program": "our DFT code", "energy_above_hull_meV_per_atom": 0, "magnetic_order": "none"}, "notes_on_the_results": {"notes": ["Charges from +4 to −2 were calculated, in a supercell of 60 atoms whose images lie 10.3 Å apart. There, at one mean-value k-point, away from Γ, VASP relaxed 23 defect structures with PBEsol, and then, with r²SCAN, the best at each charge that the defect held. A relaxation stops, often at its first step in the second functional, once it is predicted to gain under 4 meV more in the first or 8 meV in the second, and that gain is counted. One that runs out of steps may have up to 50 meV left. The size correction (after Kumagai and Oba) uses a static permittivity of 54.", "Aligned by the mean electrostatic potential, HSE06's valence-band top lies 0.72 eV below r²SCAN's, and its conduction-band bottom 0.28 eV above r²SCAN's, whose gap is 3.68 eV with the supercell's settings. Unless it is said below, a deep level stays put while those edges move, so its depth changes by that edge's shift.", "The formation energies and levels are from single points in our DFT code with r²SCAN, at the same k-point, on the structures that VASP relaxed: the perfect cell's and the defect's at charges of +4, +3, +2, +1, 0, −1 and −2, and also as the trapped hole distorts it. The elements' energies are our DFT code's too, as the chemical potentials are. The structures, the spins, the orbitals that decide which states count and the relaxation that follows a capture are VASP's. So are r²SCAN's own gap and band edges above.", "The level (0/−2) takes more than one electron at once (negative U), and there the charge −1 lies 0.14 eV higher with its hole self-trapped (and its self-interaction taken out).", "At a charge of −2, it has 6 O at 2.40 to 2.49 Å, where Zr had 6 O at 2.10 Å. At a charge of 0, it has 6 O at 2.42 to 2.81 Å, where Zr had 6 O at 2.10 Å, and lies 0.6 Å off the site, and one O atom has moved 1.6 Å away from the defect's site. At a charge of +3, with one unpaired electron and 76% of the atoms' spin on two O, it has 6 O at 2.39 to 2.73 Å, where Zr had 6 O at 2.10 Å, and lies 0.7 Å off the site, and 2 O atoms have moved 1.6 Å off their sites.", "The following capture's numbers are only for information, and aren't settled, since one of its two states is never stable. At a charge of −1 the defect can capture an electron from the conduction-band bottom, which frees 3.42 eV. The atoms then move, by 5.1 amu^½ Å in mass-weighted distance, and give 1.45 eV to phonons, so the emission peaks at 1.97 eV. Of that relaxation, 0.40 eV is the correction for the cell's size, mostly for the ions' polarisation beyond it. The motion and its forces are only those within the cell. By the forces that set off that motion, the phonons' mean energy is 56 meV, and so the Huang–Rhys factor is 26. That makes the band 0.67 eV wide at half its height in the cold, and 0.75 eV at 300 K. The two states' parabolas cross 0.67 eV up, which is the classical barrier to capture without light. Any error in HSE06's gap passes into these energies. This capture is at the level (−1/−2), 1.27 eV above the valence-band top and 3.42 eV below the conduction-band bottom. That isn't among the levels above, since the state at a charge of −1 misses being stable by 0.14 eV where it comes nearest. In that state the hole traps itself. It is shared by two O, which close from 2.68 to 2.24 Å and hold 42% and 39% of its orbital.", "Where this defect's charge is +4, +3, +2 or +1, an atom has left its site, or a carrier lies some way off, so the defect has no clear centre. The size correction's point charge is then put at whichever of several places, among the defect's parts, makes the correction largest. One point charge describes so extended a defect only roughly, so those energies and their levels are less sure.", "O₂ is taken as no richer than at 1000 K and 1 bar, and all else is at 0 K. With the Fermi level less than 1.08 eV below the conduction-band bottom its energy is below zero, so it would form until it had pushed the Fermi level back.", "The level (+3/0) lies inside r²SCAN's own valence band, and would leave the gap if it moved with that edge to HSE06's. This Ba has no valence electron left to give once the defect's charge is −2, so at 0 the further holes are on the host's atoms, some of which may have formed a new bond. Only the nearest neighbours are listed, so longer bonds may be left out. HSE06 often makes so wide a gap too narrow, by a few tenths of an eV or, in the widest, by over 2 eV, so levels may lie further from one edge or both than is given, and one just inside the true gap may be missed. The edges' error also passes into the formation energies of charged states, and of those with a shallow or localised carrier.", "Any figure here that rests on the energy at a charge of +4 may be only rough. The size correction takes the defect for one point charge, which fits at least one of its states there poorly.", "At one or more charges, the potentials at the distant atoms, on which the correction for the supercell's size is aligned, disagree among themselves. So that correction is unusually uncertain there, and the values that it's likeliest to spoil aren't given."]}, "run_times": {"this_property": ["Our DFT code, r²SCAN single point, 10 runs: from 2 s (5 atoms, 128 k-points) to 78 s (60 atoms, 1 k-point, spin-polarised, charged cell) on 4 vCPUs, summing to 6.7 min.", "Our DFT code, HSE06 single point with band energies (5 atoms, 5×5×5 k-mesh, bands at 1 k-point): 8 s on 16 vCPUs (AMD EPYC).", "Our DFT code, r²SCAN single point with band energies, 2 runs (5 atoms, 256 k-points): 4 s (bands at 4 k-points) and 9 s (bands at 22 k-points) on 4 vCPUs.", "Our DFT code, r²SCAN DFPT Γ-point phonons, permittivity and Born charges with their ground state (5 atoms, 128 k-points, 128-point k-mesh for the density and further k-points of its own for the field's response): 17 s on 4 vCPUs (AMD EPYC).", "pydefect, finite-size charge corrections, 32 runs: 2 to 3 s each on 4 vCPUs, summing to 70 s.", "Its runs, timed or not, include those on the perfect crystal, and any on an element, but not those behind its hull of competing phases."]}}